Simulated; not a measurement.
{"formula": "C16H20N2", "space_group": "P2_1/c", "property": "orbital make-up of the electronic states", "method": {"name": "r²SCAN+rVV10, with Löwdin's projections of the states", "program": "our DFT code", "known_error": "In our tests on 61 crystals, our DFT code and VASP agreed within 0.05 eV on a centre and 1 point on a share nine times in ten, but another choice of orbitals often changes a share by 10 to 60% of itself, and typically moves a centre by 0.1 eV, or by 0.3 for an early metal's d and 0.7 for a metal's p."}, "notes": ["Our DFT code projects the states on free atoms' orbitals, made orthogonal by Löwdin's method, and our own script averages over energy, so counts and shares are approximate.", "A shell's centre is the mean energy of the middle 80% of its filled states, over all its element's atoms, and its marks are the means around their 10% and 90% points. Its count includes its share of the bonds, so a formally empty shell has one too.", "What a shell has below the lowest energy that is counted, as in the 2s bands of N, O and F, is left out, so its count can be short.", "Energies are from the valence-band top, and states are counted down to −12 eV. A shell may have gaps between its marks, so its centre is a mean and needn't be a level. Weight in a distant band can pull a mark far out, and the centre too.", "The shares of the highest filled and the lowest empty state are means over any states that are degenerate with them. Those within 0.3 eV can differ, since a flatter band nearby can outweigh that state.", "The rest of the states lies in shells that aren't named, such as most elements' outer s, or in no orbital, as between the atoms.", "The remaining notes are on the crystal's structure and ground state.", "In a crystal of molecules, the gap in r²SCAN+rVV10 was typically 35 to 45% narrower than by G₀W₀ in our tests."], "values": {"filled_shells": {"C 2p": {"electrons_per_atom": 2.9, "centre_eV": -5.67, "lower_mark_eV": -9.6, "upper_mark_eV": -2.1}, "H 1s": {"electrons_per_atom": 0.7, "centre_eV": -6.29, "lower_mark_eV": -10.0, "upper_mark_eV": -3.9}, "N 2p": {"electrons_per_atom": 3.1, "centre_eV": -5.06, "lower_mark_eV": -8.7, "upper_mark_eV": -0.3}}, "shares_within_0.3_eV_of_the_valence_band_top_percent": {"C 2p": 50, "N 2p": 41, "H 1s": 7, "the rest": 2}, "shares_within_0.3_eV_of_the_conduction_band_bottom_percent": {"C 2p": 88, "H 1s": 2, "N 2p": 1, "the rest": 9}, "shares_of_the_highest_filled_state_percent": {"C 2p": 52, "N 2p": 39, "H 1s": 7, "the rest": 2}, "shares_of_the_lowest_empty_state_percent": {"C 2p": 87, "N 2p": 2, "H 1s": 1, "the rest": 10}}, "structure": {"cell": {"a": 6.262, "b": 9.928, "c": 10.252, "beta": 91.95}, "sites": [["C", "4e", 0.0376, 0.1864, 0.2878], ["C", "4e", 0.0444, 0.1947, 0.1524], ["C", "4e", 0.1073, 0.6236, 0.422], ["C", "4e", 0.1146, 0.6087, 0.152], ["C", "4e", 0.2614, 0.5458, 0.3639], ["C", "4e", 0.2686, 0.5356, 0.2268], ["C", "4e", 0.4109, 0.6036, 0.7489], ["C", "4e", 0.4331, 0.0559, 0.5305], ["H", "4e", 0.1053, 0.6274, 0.5275], ["H", "4e", 0.1518, 0.2432, 0.3479], ["H", "4e", 0.1162, 0.6076, 0.0464], ["H", "4e", 0.1645, 0.2557, 0.1071], ["H", "4e", 0.2732, 0.0557, 0.4847], ["H", "4e", 0.3207, 0.5276, 0.6924], ["H", "4e", 0.3005, 0.6556, 0.8112], ["H", "4e", 0.3744, 0.0096, 0.9253], ["H", "4e", 0.4738, 0.678, 0.681], ["H", "4e", 0.5044, 0.1538, 0.509], ["N", "4e", 0.4204, 0.0432, 0.6705]], "relaxed_in": "r²SCAN+rVV10", "starting_structure": "a measured one from the Crystallography Open Database"}, "ground_state": {"method": "r²SCAN+rVV10", "program": "our DFT code", "energy_above_hull_meV_per_atom": 145, "magnetic_order": "none"}, "notes_on_the_results": {"notes": ["The remaining notes are on the crystal's structure and ground state.", "Its volume ends 7% smaller than in the measured structure from which it began. The calculation leaves out thermal and zero-point expansion."]}, "run_times": {"this_property": ["Our DFT code, r²SCAN+rVV10 single point with density of states (76 atoms, 36 k-points, 324-point k-mesh for the density of states): 1.8 min on 16 vCPUs (AMD EPYC)."]}}